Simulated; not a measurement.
{"material": "amorphous SiO₂/largely crystalline HfO₂ with an oxide layer of 75% Ba and 25% Gd", "family": "dipole layers between amorphous silica and largely crystalline hafnia", "design": {"dopant": "Gd", "codopant": "Ba", "share": 75}, "added_cations_1e14_per_cm2": {"Ba": 5.44, "Gd": 1.81}, "method": "Learned potentials made this structure. NEP89 quenched the two films, and PET-MAD relaxed them, and then, with every mass set to 25 u, melted the middle of the stack at 5000 K, held it at 3200 K for 4.5 ps, cooled it to 1400 K in 9 ps and then to 100 K, and relaxed it. r²SCAN in VASP at 420 eV (PAW, Γ point, dipole correction) then relaxed it for up to 12 steps, towards 0.12 eV/Å. Atoms tagged 0 stayed where the potentials put them, and those tagged 2 moved as one body. A threshold shift is the vacuum step of a blank, which is the same stack with a layer of HfO₂, less this stack's. The learned potential is poor for open 4f shells, so it melted Y in place of Gd, and only the DFT relaxation tells the two apart. There Gd is trivalent, with its 4f electrons held in the core, so their levels are left out of the gap. Our DFT code has no PAW file of Eu, Gd or Yb with 4f in the core, so VASP calculated these cells. The undoped ones are our DFT code's.", "check_against_measurements": "This method missed its check: for six elements, differences between mean shifts were 0.32 V off, where 0.25 was allowed and predicting no change gives 0.44. That supports a large change's direction, and not its size. The other quantities are unchecked. No measured shift was compared for Ba. Measured with Gd alone, in other stacks: about −0.35 V from a cap of unknown dose, though +0.11 V without the gate's silicon overlayer (Caraveo-Frescas et al., Applied Physics Letters, 2012).", "limits": "There is no silicon channel, gate metal or fixed charge, and the layer was put at the interface by hand. The potentials have no explicit long-range electrostatics. PET-MAD's energies favour large dipoles more than r²SCAN's do, so it probably exaggerates differences between layers. The slab's free faces can set its gap. The melt's height is fixed by an assumed volume for each oxide, which the added thickness mostly repeats.", "note": "This is one small glass. Its step scatters from glass to glass by 0.6 to 1.2 V, depending on the layer, so only the mean of many is a prediction. A state's shares are of its weight inside VASP's PAW spheres, and another division would give other shares.", "zero_of_the_shifts": "The blank only adds HfO₂ to HfO₂, which should shift nothing, yet its vacuum step lies 0.26 ± 0.05 V from that of the stack with no layer, for an unknown cause. So the zero of these shifts is unsure by about that much, and those from the blank were mostly more negative than the measured ones.", "threshold_shift_of_all_cells_V": {"mean": -1.005, "standard_error": 0.079, "cells": 126, "mean_from_the_stack_with_no_layer": -0.74}, "r2SCAN": {"vacuum_step_hafnia_less_silica_eV": -2.071, "slab_gap_eV": 3.735, "highest_filled_state_shares": {"O": 0.9, "Si": 0.0, "Hf": 0.03, "Ba": 0.01, "Gd": 0.06}, "lowest_empty_state_shares": {"O": 0.14, "Si": 0.0, "Hf": 0.86, "Ba": 0.0, "Gd": 0.0}, "threshold_shift_V": 0.213, "largest_force_left_eV_per_angstrom": 0.231, "dopants": {"Ba": {"effective_coordination_number": 5.59, "oxygen_bond_angstrom": 2.731, "share_of_its_oxygens_on_Si": 0.29, "share_of_its_oxygens_on_Hf": 0.75}, "Gd": {"effective_coordination_number": 6.17, "oxygen_bond_angstrom": 2.319, "share_of_its_oxygens_on_Si": 0.25, "share_of_its_oxygens_on_Hf": 0.75}}, "Si_O_Si_bridges": 44, "oxygens_on_one_Si": 8, "O_O_bonds": 0}, "structure_from_the_learned_potentials": {"cell_angstrom": [10.5, 10.5, 30.0], "elements": "O O Si O Si O O O O O Si Si O O O O O O O Si O O Si O O O O O Si O O O O Si O Si O Si O O Si O O O Si O O O Si O Si Si Si Si Si O O O O O O O O O Si Si Si Si O Si O Si Hf O O O Hf Hf O O O O O O Hf Hf O O O O O O O O O O O O O O O Hf Hf O O Hf Hf O O Hf Hf O O O Hf O O Hf Hf Hf O Hf O O O O O Hf O O Hf Hf O Hf O O O O Hf Hf O O Hf Hf Ba Ba O O O O Ba Gd Ba O O Ba Ba O Gd O O", "tags": "00010011011110000011101100110101000001010110010010111111110011111000000011221221212122212111122122222211211112222122112211212112221121111212111211111111111111111", "positions_angstrom": [[3.497, 2.172, 6.47], [4.709, 10.22, 8.797], [0.591, 2.062, 8.832], [7.384, 2.529, 9.509], [2.102, 1.363, 6.48], [1.678, 7.81, 5.373], [0.772, 2.089, 10.429], [3.022, 3.383, 10.981], [9.574, 1.588, 8.489], [8.658, 0.567, 10.752], [6.855, 3.986, 9.941], [9.279, 5.274, 11.592], [5.614, 3.981, 10.962], [1.025, 2.388, 5.815], [9.637, 4.157, 6.563], [4.038, 8.484, 6.025], [7.383, 0.137, 8.44], [5.687, 0.768, 6.63], [4.767, 8.198, 10.839], [4.144, 4.437, 11.512], [10.176, 6.102, 10.511], [10.448, 8.305, 9.106], [4.486, 1.018, 9.761], [8.083, 4.627, 10.751], [1.365, 6.654, 7.753], [8.922, 6.267, 8.184], [8.091, 7.66, 10.321], [2.307, 7.818, 10.035], [2.509, 8.99, 6.131], [9.45, 0.765, 13.407], [2.26, 10.498, 5.605], [3.007, 0.875, 10.385], [4.19, 7.248, 8.401], [8.236, 1.189, 9.308], [9.948, 6.637, 5.838], [6.011, 10.142, 7.772], [7.526, 5.428, 6.144], [3.822, 7.225, 9.979], [5.747, 3.474, 6.545], [4.64, 9.883, 12.847], [4.978, 2.168, 7.085], [8.617, 6.407, 12.599], [10.073, 4.243, 12.494], [4.911, 2.234, 8.728], [9.001, 5.64, 6.692], [8.87, 9.011, 12.412], [5.216, 6.1, 6.505], [1.629, 1.094, 8.029], [8.738, 1.273, 14.851], [0.963, 3.523, 8.192], [4.922, 8.319, 12.45], [9.398, 7.103, 9.478], [5.483, 0.773, 12.652], [2.192, 2.025, 11.223], [7.962, 7.743, 11.956], [3.836, 5.786, 10.66], [4.035, 4.501, 13.109], [8.142, 2.777, 14.608], [6.573, 4.87, 8.598], [2.074, 9.091, 7.683], [4.943, 1.704, 13.815], [5.43, 1.162, 11.068], [7.033, 0.372, 12.848], [2.03, 1.649, 12.77], [8.503, 0.097, 12.28], [6.244, 4.941, 6.991], [4.938, 7.596, 7.033], [1.471, 7.997, 8.678], [6.199, 8.6, 7.305], [1.042, 6.544, 6.154], [1.518, 5.007, 5.87], [0.704, 3.779, 6.59], [10.038, 1.156, 20.054], [3.159, 1.552, 19.067], [6.462, 6.529, 22.812], [9.962, 4.006, 22.622], [3.216, 3.419, 18.025], [8.211, 5.414, 23.104], [8.207, 9.293, 24.558], [8.586, 2.681, 20.552], [6.461, 4.005, 22.62], [3.212, 4.037, 19.985], [2.961, 6.528, 22.814], [7.082, 8.143, 19.596], [4.71, 5.415, 23.104], [1.21, 0.166, 23.09], [8.214, 6.854, 24.624], [8.245, 5.592, 20.878], [9.96, 1.286, 22.804], [1.424, 3.128, 17.428], [0.887, 10.262, 18.678], [10.409, 7.394, 17.801], [4.566, 10.005, 20.782], [4.708, 9.294, 24.562], [4.711, 6.853, 24.627], [9.685, 1.608, 18.228], [6.458, 9.257, 22.609], [4.709, 4.04, 24.573], [9.961, 6.532, 22.802], [4.709, 1.598, 24.619], [9.961, 9.26, 22.607], [6.462, 8.004, 24.195], [2.834, 9.902, 19.671], [6.442, 1.02, 19.368], [2.961, 9.255, 22.608], [6.583, 6.089, 19.639], [9.887, 4.298, 20.398], [1.061, 5.569, 20.932], [4.707, 2.219, 21.355], [1.21, 5.414, 23.103], [9.961, 8.002, 24.189], [1.212, 4.04, 24.575], [1.21, 1.598, 24.621], [3.888, 7.582, 13.384], [2.961, 8.003, 24.195], [2.96, 1.281, 22.803], [10.178, 1.893, 15.496], [0.847, 1.124, 16.981], [9.961, 2.748, 24.202], [6.46, 2.747, 24.201], [9.389, 5.191, 15.637], [1.485, 8.513, 17.3], [8.209, 4.04, 24.577], [1.446, 0.406, 21.001], [2.959, 4.004, 22.619], [4.756, 6.245, 20.59], [2.534, 1.113, 15.772], [4.709, 0.165, 23.088], [1.206, 6.853, 24.624], [6.46, 1.281, 22.806], [6.534, 9.805, 20.414], [2.781, 2.355, 20.919], [8.21, 1.598, 24.623], [2.852, 6.071, 19.985], [0.738, 2.766, 20.468], [1.388, 4.202, 14.956], [6.196, 4.055, 19.39], [1.209, 9.293, 24.561], [10.01, 3.801, 14.415], [8.21, 0.168, 23.089], [2.788, 5.521, 18.042], [8.424, 10.464, 20.934], [6.485, 2.611, 20.62], [2.96, 2.747, 24.198], [5.046, 0.626, 16.455], [4.07, 6.03, 15.276], [0.566, 9.751, 16.07], [3.34, 9.447, 17.795], [7.877, 0.247, 15.703], [2.138, 7.971, 19.665], [8.412, 7.725, 16.306], [3.092, 2.8, 14.4], [1.84, 9.705, 13.786], [6.845, 6.132, 17.72], [1.935, 7.192, 15.941], [7.816, 3.573, 17.254], [9.919, 7.883, 20.336], [9.794, 4.754, 18.546], [0.726, 5.364, 16.922], [6.509, 7.913, 12.654], [4.357, 3.317, 16.426]]}, "structure_after_r2SCAN": {"cell_angstrom": [10.5, 10.5, 30.0], "elements": "O O Si O Si O O O O O Si Si O O O O O O O Si O O Si O O O O O Si O O O O Si O Si O Si O O Si O O O Si O O O Si O Si Si Si Si Si O O O O O O O O O Si Si Si Si O Si O Si Hf O O O Hf Hf O O O O O O Hf Hf O O O O O O O O O O O O O O O Hf Hf O O Hf Hf O O Hf Hf O O O Hf O O Hf Hf Hf O Hf O O O O O Hf O O Hf Hf O Hf O O O O Hf Hf O O Hf Hf Ba Ba O O O O Ba Gd Ba O O Ba Ba O Gd O O", "tags": "00010011011110000011101100110101000001010110010010111111110011111000000011221221212122212111122122222211211112222122112211212112221121111212111211111111111111111", "positions_angstrom": [[3.497, 2.172, 6.47], [4.709, 10.22, 8.797], [0.591, 2.062, 8.832], [7.415, 2.54, 9.488], [2.102, 1.363, 6.48], [1.678, 7.81, 5.373], [0.855, 2.102, 10.423], [3.061, 3.508, 11.04], [9.574, 1.588, 8.489], [8.727, 0.541, 10.721], [6.913, 3.995, 9.925], [9.374, 5.26, 11.546], [5.673, 3.954, 10.936], [1.025, 2.388, 5.815], [9.637, 4.157, 6.563], [4.038, 8.484, 6.025], [7.383, 0.137, 8.44], [5.687, 0.768, 6.63], [4.835, 8.313, 10.768], [4.256, 4.515, 11.505], [10.238, 6.108, 10.463], [10.448, 8.305, 9.106], [4.568, 1.015, 9.765], [8.156, 4.611, 10.736], [1.365, 6.654, 7.753], [8.922, 6.267, 8.184], [8.125, 7.653, 10.316], [2.331, 7.836, 10.032], [2.509, 8.99, 6.131], [9.774, 0.738, 13.285], [2.26, 10.498, 5.605], [3.142, 0.962, 10.497], [4.19, 7.248, 8.401], [8.236, 1.189, 9.308], [9.948, 6.637, 5.838], [6.011, 10.142, 7.772], [7.526, 5.428, 6.144], [3.866, 7.292, 9.975], [5.747, 3.474, 6.545], [4.892, 9.942, 12.846], [4.978, 2.168, 7.085], [8.717, 6.38, 12.575], [10.249, 4.26, 12.398], [4.911, 2.234, 8.728], [9.001, 5.64, 6.692], [8.995, 8.984, 12.396], [5.216, 6.1, 6.505], [1.629, 1.094, 8.029], [9.291, 1.325, 14.776], [0.963, 3.523, 8.192], [5.055, 8.383, 12.371], [9.417, 7.099, 9.46], [5.746, 0.808, 12.547], [2.259, 2.125, 11.252], [8.071, 7.725, 11.948], [3.97, 5.871, 10.676], [4.306, 4.619, 13.096], [8.628, 2.808, 14.614], [6.573, 4.87, 8.598], [2.074, 9.091, 7.683], [5.247, 1.862, 13.597], [5.675, 1.052, 10.949], [7.272, 0.406, 12.898], [2.128, 1.777, 12.808], [8.708, 0.084, 12.257], [6.244, 4.941, 6.991], [4.938, 7.596, 7.033], [1.471, 7.997, 8.678], [6.199, 8.6, 7.305], [1.042, 6.544, 6.154], [1.518, 5.007, 5.87], [0.704, 3.779, 6.59], [11.055, 1.346, 19.948], [4.139, 1.72, 18.893], [7.518, 6.772, 22.632], [11.018, 4.249, 22.442], [3.943, 3.556, 17.831], [9.268, 5.657, 22.924], [9.264, 9.536, 24.378], [9.637, 2.869, 20.522], [7.518, 4.248, 22.44], [4.233, 4.216, 19.774], [4.018, 6.772, 22.634], [8.155, 8.362, 19.437], [5.767, 5.658, 22.924], [2.266, 0.409, 22.91], [9.271, 7.097, 24.444], [9.305, 5.836, 20.758], [11.017, 1.529, 22.624], [2.215, 3.177, 17.09], [1.839, 10.476, 18.537], [11.272, 7.553, 17.764], [5.592, 10.159, 20.526], [5.765, 9.537, 24.382], [5.768, 7.096, 24.447], [10.498, 1.73, 18.154], [7.515, 9.5, 22.428], [5.766, 4.283, 24.393], [11.018, 6.775, 22.622], [5.766, 1.841, 24.439], [11.018, 9.503, 22.426], [7.518, 8.247, 24.015], [3.834, 10.094, 19.453], [7.51, 1.267, 19.278], [4.018, 9.498, 22.428], [7.544, 6.304, 19.572], [10.897, 4.476, 20.245], [2.086, 5.761, 20.751], [5.74, 2.37, 21.206], [2.266, 5.657, 22.923], [11.018, 8.245, 24.009], [2.268, 4.283, 24.395], [2.267, 1.841, 24.441], [3.99, 7.66, 13.267], [4.018, 8.246, 24.015], [4.017, 1.524, 22.623], [10.763, 1.937, 15.312], [1.479, 1.199, 16.804], [11.018, 2.991, 24.022], [7.517, 2.99, 24.02], [9.918, 5.304, 15.562], [2.308, 8.67, 17.204], [9.266, 4.283, 24.396], [2.487, 0.62, 20.843], [4.016, 4.248, 22.439], [5.708, 6.438, 20.444], [3.13, 1.032, 15.62], [5.766, 0.408, 22.908], [2.263, 7.096, 24.444], [7.517, 1.524, 22.626], [7.562, 10.024, 20.236], [3.836, 2.554, 20.729], [9.267, 1.841, 24.443], [3.812, 6.228, 19.753], [1.776, 2.974, 20.212], [1.797, 4.4, 14.722], [7.276, 4.29, 19.406], [2.266, 9.536, 24.381], [10.438, 3.918, 14.317], [9.267, 0.411, 22.909], [3.573, 5.629, 17.842], [9.454, 10.671, 20.798], [7.547, 2.811, 20.572], [4.017, 2.99, 24.018], [5.728, 0.794, 16.116], [4.803, 6.157, 15.08], [1.096, 9.794, 16.063], [4.25, 9.576, 17.601], [8.505, 0.279, 15.69], [3.108, 8.143, 19.455], [9.135, 8.141, 16.493], [3.405, 2.874, 14.347], [2.166, 9.697, 13.679], [7.601, 6.344, 17.672], [2.681, 7.374, 15.828], [8.564, 3.703, 17.231], [10.915, 8.085, 20.232], [10.642, 4.853, 18.402], [1.42, 5.544, 16.692], [6.603, 7.886, 12.614], [5.035, 3.429, 16.244]]}, "run_times": ["melt and quench of 2 cells with the learned potential PET-MAD, 64 runs (161 atoms): 1,948 to 7,378 s each on 4 vCPUs (AMD EPYC, Intel Xeon).", "r²SCAN relaxation in VASP, 126 runs (161 atoms): 1,208 to 7,001 s each on 16 vCPUs (AMD EPYC, Intel Xeon).", "HSE06 single point in VASP, 4 runs (161 atoms): 1,937 to 2,268 s each on 16 vCPUs (AMD EPYC)."]}